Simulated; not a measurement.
{"formula": "AgZn5Al2", "space_group": "Pbam", "property": "optical response and colour of a metal", "method": {"name": "r²SCAN", "program": "dft", "known_error": "In our tests on 21 metals, its reflectance near 633 nm missed the measured one by 4 percentage points in the median, but by 19 to 28 in copper, TiN and AuAl₂, and in an earlier test by 38 in VN."}, "notes": ["The spectrum is that of independent particles, without local fields or spin–orbit coupling. The free electrons' damping isn't calculated, but taken as 0.1 eV. The transitions between bands are smeared by 0.1 eV, and their lifetimes, which would smooth peaks and dips, are left out.", "A reflectance is a flat surface's at normal incidence, and the colour is that of its mirror reflection in daylight. They and ε are means over polarisations. The film is free-standing and has that mean ε, and the sunlight is AM1.5G. The sphere is far smaller than the wavelength, and a value for a range is a mean over photon energy. The dip is the lowest clear local minimum from 390 to 750 nm, and its place is only rough.", "The lowest plasmon is taken as the first energy at which ε₁ rises through zero with an ε₂ under 2, or under 5 if that zero is sharp. The strongest peak of energy loss can lie far higher. Over 8 eV ε₁ often grazes zero, so the plasmon can be many eV wide, and another zero could have counted. Its energy hasn't been tested against measurement."], "values": {"unscreened_plasma_energy_of_free_electrons_eV": 9.6, "least_unscreened_plasma_energy_over_polarisations_eV": 8.19, "polarisation_of_plasmon_and_onset": "along b", "lowest_plasmon_eV": 12.8, "interband_onset_eV": null, "reflectance_percent": {"450 nm": 73, "550 nm": 83, "633 nm": 91, "650 nm": 91}, "permittivity_at_633_nm": {"ε1": -31, "ε2": 8.7}, "dip_in_reflectance": {"wavelength_nm": 480, "reflectance_percent": 72}, "interband_ε2": {"0.5 eV": 116, "0.75 eV": 56, "1 eV": 38, "1.25 eV": 24, "1.5 eV": 15, "2 eV": 7.1, "3 eV": 13, "5 eV": 2.0}, "plasmonic_quality_−ε1/ε2_at_633_nm": 3.6, "colour_CIELAB": {"L*": 93, "a*": 4, "b*": 8, "C*": 9}, "sunlight_absorbed_by_an_opaque_piece_percent": 12, "daylight_through_a_10_nm_film_percent": 25, "width_of_hyperbolic_range_eV": 0.0, "absorption_of_a_small_sphere_in_water_um2_per_um3": {"400 to 700 nm": 8.7, "700 to 1350 nm": 0.74}, "mean_interband_ε2_from_800_to_2500_nm": 43}, "structure": {"cell": {"a": 5.428, "b": 11.561, "c": 3.872}, "sites": [["Ag", "2a", 0, 0, 0], ["Zn", "2c", 0, 0.5, 0], ["Zn", "4g", 0.0002, 0.2496, 0], ["Zn", "4h", 0.2448, 0.3713, 0.5], ["Al", "4h", 0.2469, 0.6269, 0.5]], "relaxed_in": "r²SCAN", "starting_structure": "a calculated one from the Alexandria database"}, "ground_state": {"method": "r²SCAN", "program": "dft", "energy_above_hull_meV_per_atom": 62, "magnetic_order": "none"}, "notes_on_the_results": {"notes": ["The free electrons' plasma energy is 9.60 eV (8.2 along a, 10.5 along b and 10.0 along c). The plasmon is given for light polarised along b, where the crystal conducts best. With the transitions between bands, the lowest plasmon lies at 12.80 eV, where that polarisation's ε₁ rises through zero and ε₂, with the free electrons' part, is 0.79.", "Up to 8 eV, the mean ε₂ of the transitions between bands has a local peak of 14 at 2.8 eV. For light polarised along b, the ε₂ of the transitions between bands is already over 1 at 0.3 eV, the lowest energy that is looked at, so no onset is given. A clear window, in which it stays under 1 just above the plasmon, is looked for only where the plasmon lies under 5 eV.", "At 633 nm, depending on the polarisation, it reflects 86% along a, 94% along b and 93% along c, a contrast of 8 points.", "The absorption of a small sphere of it in water has no strong, clear peak between 0.5 and 5 eV, but rises to 86 μm² per μm³ by 5 eV. The sphere's plasmon needs ε₁ near −3.5 and a small ε₂."]}, "run_times": {"this_property": ["r²SCAN single point with independent-particle optics (16 atoms, 252 k-points, 126-point k-mesh for the optics, 163 bands, k·p interpolation between the k-points): 3.0 min on 4 vCPUs (AMD EPYC)."]}}